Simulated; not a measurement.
{"what": "the As 3d, Al 2p and Ga 2p XPS lines at a defect", "defect": "interstitial H", "place": "5.6 Å into the Al₀.₂₅Ga₀.₇₅As from interface 1, the (001) interface of GaAs under Al₀.₂₅Ga₀.₇₅As", "stack": "Al₀.₂₅Ga₀.₇₅As on GaAs(001)", "model": "The clean cell has 192 atoms and is 11.3 × 11.3 Å in the plane. It repeats 18 Å of GaAs and 16 Å of Al₀.₂₅Ga₀.₇₅As, with no vacuum. The cell is a coherent (001) superlattice of 18 Å of GaAs and 16 Å of Al₀.₂₅Ga₀.₇₅As, with GaAs's r²SCAN lattice constant in the plane (a = 5.668 Å). An alloy is ordered, so that each site's four neighbours have their sublattice's mean composition, and its band edges differ somewhat from a random one's. The alloy's cation planes are in turn pure Ga and half Al, so its nearest Al lies 3.5 Å from interface 1 and 0.7 Å from interface 2. It was built from the ideal lattices, and r²SCAN relaxed its atoms and its period.", "method": "XPS binding energies by ΔSCF in VASP 6.6.1, with plane waves to 420 eV and PAW potentials, in the screened hybrid HSE06, the meta-GGA r²SCAN and the GGA PBEsol, each self-consistent. A binding energy is the total energy with one core electron taken from one atom, less the ground state's, with the atoms held. The valence electrons relax about the hole. The hole is spherical and has no spin, and the other core electrons are frozen, so there are no multiplets, spin–orbit splittings, satellites or widths. The structures were relaxed beforehand in our DFT code's HSE06. The runs have the one k-point (¼, ¼, ¼). The electron leaves the cell, and the hole's periodic images are removed by this study's own solution of Komsa and Pasquarello's model, with the layers' calculated optical permittivities. That leaves a lone hole at its nearest interface, with the thick layer on each side going on for ever, and with any layer of under 8.5 Å between them as it is. No layer has free carriers. The defect has the lowest form that a search found near its site, from starts that were built by rule or proposed by learned potentials. It's named as it was built, and its bonds show what it became. Only a few of the added and near atoms have a hole. Most near ones were picked for a bond to an added atom or for the largest change of their potential in our DFT code, so they aren't typical. Each charge has the spin that a search for lower electronic states found in our DFT code, and keeps it with the hole. Of the charges that stayed at the defect, those given are up to three that HSE06 has lowest as the Fermi level crosses the gap of GaAs, with the one at its top, and the neutral one of a bare O vacancy. None under −4 was tried, and those over +4 only for some impurities and added protons. The defect's own images are removed by that model too, with static permittivities, and its cell is lined up with the clean stack at the far atoms. The PAW files are Al_GW, As_GW, Ga_d and H. VASP's warning from BRMIX comes once, as a charged cell's run starts from neutral atoms' densities, and is harmless there. Where mixing didn't settle, a run went on by direct minimisation, and any error from FEXCP is that first try's.", "known_errors": "Against measurements, this study's HSE06 values (r²SCAN's at metals) were off on average by 0.32 eV (28.4%) in 55 shifts of atoms at interfaces or defects (with the right sign in 50 of the 51 of 0.3 eV or more), 0.33 eV (12.1%) in 16 shifts between layers (with the right sign in 16 of the 16 of 0.3 eV or more) and 0.42 eV (42% of a typical shift of 1 eV) in 38 lines counted from another element's or from a metal's Fermi level. Our marks are 25% with nine right signs in ten for each of the first two groups, and 0.5 eV for the third. By those, the first misses. Without GeO₂'s values, whose miss led us to change Ge's PAW file, the first group was 0.29 eV (26.6%) off, and the first misses. 49 more measured values have no calculated one. A measured peak's assignment to a bonding is itself often inferred, and some were measured on another shell, as Ga's and Ge's 3d. Of the shifts in the first two groups, As's 2 were 0.53 eV (54%) off; Ga's 6 were 0.39 eV (55%) off, too small. As a test of the frozen core, HSE06's shifts between gas molecules were set against all-electron ΔSCF in PySCF: As 3d was, in one shift, 0.16 eV (4%) too large; Al 2p was, on average over 2 shifts, 0.15 eV (12%) off; Ga 2p was, on average over 2 shifts, 0.08 eV (5%) too large. In r²SCAN, a cell of twice the area moved six shifts in three clean stacks by up to 0.04 eV (4% of a shift of 1 eV), and a 4 × 4 mesh of k-points by up to 0.01. A shift between two layers includes this model's interface dipole. Its error can only be judged from the band offsets, which have the functional's own error too. Over this study's defects the size checks average 0.02, 0.03 and 0.07 eV at charges 0, ±1 and ±2 (about 9, 3 and 6% of the initial-state changes), though far-reaching forms have none. At ±3 and ±4, where few have one, the correction for the defect's images averages 0.4 eV (25%). No higher charge has one, so those are the least sure. ", "notes": ["No value is given where the hole pulls an empty level under the filled ones, and draws electrons into it, which sudden photoemission need not do. That is so in r²SCAN and PBEsol for As129 in charge +1 and Ga141 in charge +1."], "conventions": "A shift is positive where the binding energy is higher, and counts from a layer's mean line in the clean stack: As 3d and Ga 2p from that of the GaAs and Al 2p from that of the Al₀.₂₅Ga₀.₇₅As. A mean line is that of the layer's regular inner atoms, with their mean initial state and the mean screening of up to three of them. A shift's initial-state part is that of the core's Kohn–Sham level in the ground state, and its final-state part is the rest, which comes from how the hole is screened. Each binding energy is calculated as a difference from the same line in a gas, and put on an absolute scale by the measured Al 2p at 79.33 eV in Al(C₅H₇O₂)₃ (as given in Schaaf, Lawrence Berkeley Laboratory preprint LBL-4176, 1975, on an old scale that is probably about 0.2 eV low). A shift uses no measured value. The valence edge of GaAs is its bulk's, at the layer's middle in the clean stack, in each functional's own bands, and a crystal's includes spin–orbit coupling. Its distance from this cell's last filled level is our DFT code's, with r²SCAN's for PBEsol. A measurement from the Fermi level is higher by that level's height over the edge. An IAO charge is an atom's charge in our DFT code's intrinsic atomic orbitals, in HSE06, without the hole. Atoms keep their numbers in the clean stack. A depth counts from the plane that divides two layers, which an interface's own atoms can lie on either side of. Interface 1 is the (001) interface of GaAs under Al₀.₂₅Ga₀.₇₅As. Interface 2 is the (001) interface of Al₀.₂₅Ga₀.₇₅As under GaAs. Added atoms follow the last. A change is an atom's binding energy with the defect, less its own in the clean stack. Places in Å count from the defect's centre, with z across the layers. A size check is what a cell of twice the area, relaxed again, would add to a line's initial-state part, going by the potential at that atom in our DFT code's HSE06. The values don't include it.", "mean_lines_of_the_clean_stack": [{"line": "Ga 2p", "layer": "GaAs", "inner_atoms": 32, "of_which_a_hole_counts_in_the_mean": 1, "shift_eV": "the zero", "Ga 2p binding energy from the valence edge of GaAs, less that of gaseous GaCl₃ from the vacuum, eV": {"HSE06": -9.68, "r²SCAN": -9.43, "PBEsol": -9.14}, "standard_deviation_of_their_initial_state_shifts_in_PBEsol_eV": 0.0, "slope_of_the_layer's_initial_state_shifts_along_z_in_PBEsol_eV_per_nm": 0.0, "part of the line that is screening by the other layers, in the continuum model, eV": 0.0}, {"line": "As 3d", "layer": "GaAs", "inner_atoms": 40, "of_which_a_hole_counts_in_the_mean": 1, "shift_eV": "the zero", "As 3d binding energy from the valence edge of GaAs, less that of gaseous AsH₃ from the vacuum, eV": {"HSE06": -8.4, "r²SCAN": -8.27, "PBEsol": -7.94}, "standard_deviation_of_their_initial_state_shifts_in_PBEsol_eV": 0.0, "slope_of_the_layer's_initial_state_shifts_along_z_in_PBEsol_eV_per_nm": 0.0, "part of the line that is screening by the other layers, in the continuum model, eV": 0.0}, {"line": "Al 2p", "layer": "Al₀.₂₅Ga₀.₇₅As", "inner_atoms": 8, "of_which_a_hole_counts_in_the_mean": 1, "shift_eV": "the zero", "Al 2p binding energy from the valence edge of GaAs, eV": {"HSE06": 73.13, "r²SCAN": 73.29, "PBEsol": 73.61}, "standard_deviation_of_their_initial_state_shifts_in_PBEsol_eV": 0.0, "slope_of_the_layer's_initial_state_shifts_along_z_in_PBEsol_eV_per_nm": 0.0, "part of the line that is screening by the other layers, in the continuum model, eV": 0.0}, {"line": "Ga 2p", "layer": "Al₀.₂₅Ga₀.₇₅As", "inner_atoms": 24, "of_which_a_hole_counts_in_the_mean": 1, "shift_eV": {"HSE06": 0.04, "r²SCAN": 0.04, "PBEsol": 0.04}, "Ga 2p binding energy from the valence edge of GaAs, less that of gaseous GaCl₃ from the vacuum, eV": {"HSE06": -9.64, "r²SCAN": -9.39, "PBEsol": -9.1}, "standard_deviation_of_their_initial_state_shifts_in_PBEsol_eV": 0.0, "slope_of_the_layer's_initial_state_shifts_along_z_in_PBEsol_eV_per_nm": 0.0, "part of the line that is screening by the other layers, in the continuum model, eV": 0.0}, {"line": "As 3d", "layer": "Al₀.₂₅Ga₀.₇₅As", "inner_atoms": 24, "of_which_a_hole_counts_in_the_mean": 1, "shift_eV": {"HSE06": -0.03, "r²SCAN": -0.04, "PBEsol": -0.03}, "As 3d binding energy from the valence edge of GaAs, less that of gaseous AsH₃ from the vacuum, eV": {"HSE06": -8.44, "r²SCAN": -8.31, "PBEsol": -7.98}, "standard_deviation_of_their_initial_state_shifts_in_PBEsol_eV": 0.0, "slope_of_the_layer's_initial_state_shifts_along_z_in_PBEsol_eV_per_nm": 0.0, "part of the line that is screening by the other layers, in the continuum model, eV": 0.0}], "the_same_atoms_in_the_clean_stack": [{"atom": "As129", "place": "5.0 Å into the Al₀.₂₅Ga₀.₇₅As from interface 1", "bonds_angstrom": {"Al121": 2.451, "Ga141": 2.456, "Ga137": 2.456, "Ga125": 2.456}, "iao_charge": -0.14, "As 3d shift, eV": {"HSE06": -0.04, "r²SCAN": -0.04, "PBEsol": -0.04}, "parts_of_PBEsol's_shift_eV": {"initial_state": -0.09, "final_state": 0.05}}, {"atom": "Al121", "place": "3.5 Å into the Al₀.₂₅Ga₀.₇₅As from interface 1", "bonds_angstrom": {"As114": 2.451, "As119": 2.451, "As136": 2.451, "As129": 2.451}, "iao_charge": 0.31, "Al 2p shift, eV": {"HSE06": 0.0, "r²SCAN": 0.0, "PBEsol": 0.0}, "parts_of_PBEsol's_shift_eV": {"initial_state": 0.0, "final_state": 0.0}}, {"atom": "Ga141", "place": "6.4 Å into the Al₀.₂₅Ga₀.₇₅As from interface 1", "bonds_angstrom": {"As129": 2.456, "As134": 2.456, "As149": 2.456, "As146": 2.456}, "iao_charge": 0.09, "Ga 2p shift, eV": {"HSE06": 0.04, "r²SCAN": 0.04, "PBEsol": 0.04}, "parts_of_PBEsol's_shift_eV": {"initial_state": 0.01, "final_state": 0.03}}], "with_the_defect": [{"charge": "+1", "net_spin_moment_mu_B": 0, "Fermi levels at which our DFT code's HSE06 has it lowest of the charges that stayed at the defect, in eV over the valence edge of GaAs where that layer comes nearest, in a gap of 1.25 eV": [0.0, 0.68], "place": "5.6 Å into the Al₀.₂₅Ga₀.₇₅As from interface 1", "new_bonds_angstrom": {"As129–H193": 1.53, "Ga141–H193": 1.89}, "broken_bonds_angstrom": {"As129–Ga141": 3.41}, "atoms_with_a_hole": [{"atom": "As129", "which": "bonded to the added H", "place": "4.7 Å into the Al₀.₂₅Ga₀.₇₅As from interface 1", "bonds_angstrom": {"H193": 1.527, "Al121": 2.47, "Ga137": 2.47, "Ga125": 2.471}, "iao_charge": 0.05, "As 3d shift, eV": {"HSE06": 0.93}, "change_eV": {"HSE06": 0.97}, "size_check_eV": -0.01}, {"atom": "Al121", "which": "3.2 Å from the defect's centre", "place": "3.5 Å into the Al₀.₂₅Ga₀.₇₅As from interface 1", "bonds_angstrom": {"As119": 2.435, "As114": 2.437, "As136": 2.442, "As129": 2.47}, "iao_charge": 0.3, "Al 2p shift, eV": {"HSE06": 0.32, "r²SCAN": 0.29, "PBEsol": 0.24}, "parts_of_PBEsol's_shift_eV": {"initial_state": 0.25, "final_state": -0.01}, "change_eV": {"HSE06": 0.32, "r²SCAN": 0.3, "PBEsol": 0.25}, "parts_of_PBEsol's_change_eV": {"initial_state": 0.25, "final_state": 0.0}, "size_check_eV": -0.01}, {"atom": "Ga141", "which": "bonded to the added H", "place": "6.7 Å into the Al₀.₂₅Ga₀.₇₅As from interface 1", "bonds_angstrom": {"H193": 1.887, "As146": 2.403, "As134": 2.404, "As149": 2.407}, "iao_charge": 0.21, "Ga 2p shift, eV": {"HSE06": 0.85}, "change_eV": {"HSE06": 0.81}, "size_check_eV": 0.0}], "near_atoms_angstrom": {"H193": [0.0, 0.0, 0.0], "As129": [-0.89, 0.87, -0.89], "Ga141": [1.07, -1.1, 1.1], "Ga137": [-2.16, 2.14, 0.8], "Ga125": [0.79, 2.15, -2.17], "Al121": [-2.17, -0.82, -2.17], "As134": [2.22, -2.24, -0.69], "As149": [2.23, 0.68, 2.24], "As146": [-0.69, -2.26, 2.24], "As145": [-0.65, 3.48, 2.19], "As133": [2.18, 3.49, -0.66], "As151": [-3.5, 0.64, 2.18], "As117": [2.17, 0.65, -3.51], "As136": [-3.5, -2.19, -0.66], "As114": [-0.66, -2.19, -3.51], "Ga139": [3.61, 2.06, 0.74], "Al123": [3.6, -0.75, -2.09]}, "PBEsol's initial-state changes of the near atoms' lines, with no hole, eV": {"As129 3d": 0.7, "Ga141 2p": 0.69, "Ga137 2p": 0.27, "Ga125 2p": 0.28, "Al121 2p": 0.25, "As134 3d": 0.35, "As149 3d": 0.36, "As146 3d": 0.36, "As145 3d": 0.23, "As133 3d": 0.23, "As151 3d": 0.22, "As117 3d": 0.22, "As136 3d": 0.21, "As114 3d": 0.21, "Ga139 2p": 0.24, "Al123 2p": 0.24}}, {"charge": "−1", "net_spin_moment_mu_B": 0, "Fermi levels at which our DFT code's HSE06 has it lowest of the charges that stayed at the defect, in eV over the valence edge of GaAs where that layer comes nearest, in a gap of 1.25 eV": [0.68, 1.25], "place": "4.8 Å into the Al₀.₂₅Ga₀.₇₅As from interface 1", "new_bonds_angstrom": {"Al121–H193": 1.7}, "atoms_with_a_hole": [{"atom": "As129", "which": "2.8 Å from the defect's centre", "place": "5.0 Å into the Al₀.₂₅Ga₀.₇₅As from interface 1", "bonds_angstrom": {"Ga137": 2.428, "Ga125": 2.43, "Al121": 2.437, "Ga141": 2.442}, "iao_charge": -0.15, "As 3d shift, eV": {"HSE06": -0.49, "r²SCAN": -0.48, "PBEsol": -0.41}, "parts_of_PBEsol's_shift_eV": {"initial_state": -0.46, "final_state": 0.05}, "change_eV": {"HSE06": -0.46, "r²SCAN": -0.44, "PBEsol": -0.37}, "parts_of_PBEsol's_change_eV": {"initial_state": -0.37, "final_state": 0.0}, "size_check_eV": -0.02}, {"atom": "Al121", "which": "bonded to the added H", "place": "3.9 Å into the Al₀.₂₅Ga₀.₇₅As from interface 1", "bonds_angstrom": {"H193": 1.701, "As136": 2.437, "As129": 2.437, "As114": 2.443, "As119": 2.76}, "iao_charge": 0.29, "Al 2p shift, eV": {"HSE06": -0.74, "r²SCAN": -0.74, "PBEsol": -0.68}, "parts_of_PBEsol's_shift_eV": {"initial_state": -0.71, "final_state": 0.03}, "change_eV": {"HSE06": -0.74, "r²SCAN": -0.73, "PBEsol": -0.68}, "parts_of_PBEsol's_change_eV": {"initial_state": -0.71, "final_state": 0.03}, "size_check_eV": -0.01}, {"atom": "Ga141", "which": "2.5 Å from the defect's centre", "place": "6.3 Å into the Al₀.₂₅Ga₀.₇₅As from interface 1", "bonds_angstrom": {"As129": 2.442, "As134": 2.46, "As146": 2.462, "As149": 2.494}, "iao_charge": 0.11, "Ga 2p shift, eV": {"HSE06": -0.33, "r²SCAN": -0.31, "PBEsol": -0.27}, "parts_of_PBEsol's_shift_eV": {"initial_state": -0.33, "final_state": 0.06}, "change_eV": {"HSE06": -0.37, "r²SCAN": -0.35, "PBEsol": -0.31}, "parts_of_PBEsol's_change_eV": {"initial_state": -0.34, "final_state": 0.03}, "size_check_eV": -0.01}], "near_atoms_angstrom": {"H193": [0.0, 0.0, 0.0], "Al121": [-0.99, 0.99, -0.97], "Ga126": [1.49, -1.49, -1.29], "Ga141": [1.47, 1.32, 1.5], "Ga138": [-1.32, -1.48, 1.5], "As114": [0.14, -0.14, -2.82], "As129": [0.12, 2.84, 0.16], "As136": [-2.84, -0.12, 0.16], "As134": [2.94, -0.09, 0.12], "As130": [0.09, -2.94, 0.12], "As146": [0.09, -0.09, 2.97], "As119": [-2.59, 2.58, -2.56], "Ga109": [1.54, 1.31, -4.16], "Ga106": [-1.31, -1.55, -4.16], "Ga125": [1.53, 4.18, -1.29], "Ga128": [-4.18, -1.53, -1.29], "Ga137": [-1.33, 4.2, 1.56]}, "PBEsol's initial-state changes of the near atoms' lines, with no hole, eV": {"Al121 2p": -0.71, "Ga126 2p": -0.36, "Ga141 2p": -0.34, "Ga138 2p": -0.34, "As114 3d": -0.39, "As129 3d": -0.37, "As136 3d": -0.37, "As134 3d": -0.22, "As130 3d": -0.22, "As146 3d": -0.22, "As119 3d": -0.36, "Ga109 2p": -0.21, "Ga106 2p": -0.21, "Ga125 2p": -0.18, "Ga128 2p": -0.18, "Ga137 2p": -0.18}}], "agreement_of_the_functionals_on_the_changes": {"margin": 0.1, "all methods": {"on_each_atom's_sign": {"agree": 4, "disagree": 0}, "on_each_pair's_order": {"agree": 5, "disagree": 0, "too_close_to_tell": 1}}, "r²SCAN against HSE06": {"on_each_atom's_sign": {"agree": 4, "disagree": 0}, "on_each_pair's_order": {"agree": 5, "disagree": 0, "too_close_to_tell": 1}, "mean_difference": 0.0075, "mean_absolute_difference_as_percent_of_the_mean_size": 3.7, "mean_absolute_difference_in_changes_between_atoms_as_percent_of_their_mean_size": 4.0}, "PBEsol against HSE06": {"on_each_atom's_sign": {"agree": 4, "disagree": 0}, "on_each_pair's_order": {"agree": 5, "disagree": 0, "too_close_to_tell": 1}, "mean_difference": 0.035, "mean_absolute_difference_as_percent_of_the_mean_size": 14.8, "mean_absolute_difference_in_changes_between_atoms_as_percent_of_their_mean_size": 14.7}}, "median minutes for one hole on 32 CPUs, with each functional starting from the last one's orbitals": {"PBEsol": 4.3, "r²SCAN": 7.1, "HSE06": 32.8}, "run_times": ["single points of the ground state in VASP, in PBEsol, then r²SCAN, then HSE06, 3 runs (192 to 193 atoms): 2,771 to 4,078 s each on 32 vCPUs (AMD EPYC, Intel Xeon).", "single points with a core hole in VASP, in PBEsol, then r²SCAN, then HSE06, 14 runs (192 to 193 atoms): 1,996 to 4,169 s each on 32 vCPUs (AMD EPYC, Intel Xeon)."]}